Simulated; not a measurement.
{"property": "how strain changes a hop's barrier", "host": "bixbyite In2O3", "formula": "In2O3", "defect": "an interstitial Mg", "symbol": "Mg_i", "method": "Plane-wave PAW DFT, in a supercell of 160 sites with one k-point away from Γ, Gaussian smearing of 0.01 eV and no symmetry, at 0 K and without vibrations, dispersion or spin–orbit coupling. The starts are the lowest form and the highest saddle of the lowest path for long-range travel that a search with elastic bands had found in r²SCAN, without strain and with an older build. r²SCAN relaxed the atoms to 0.005 eV/Å without strain, and to 0.01 at each strain of the series. The saddle, to twice those forces, came from a minimum-mode search that tested its curvature and order once but not its ends, and was mostly followed by relaxations across that mode and our own Newton steps along it. HSE06 and PBEsol each moved the atoms again, without strain. Each method has its own lattice and elastic constants, and its cutoff's middle is 570 eV in r²SCAN, 510 eV in HSE06 and 510 eV in PBEsol. Each relaxed cell was searched for lower electronic states. A strained one starts from the unstrained structure and magnetic order, so another form may come lower under strain. Dipoles come from the stress less the perfect supercell's, averaged over the defect's own symmetry. Charged formation energies have Kumagai and Oba's correction, with r²SCAN's static permittivity and its slope in the strain. Their dipoles take the band edge's own slope, in place of the program's estimated offset. A barrier is a plain difference of energies.", "known_error": "This kind missed its check against measurements. The main methods missed five measured migration volumes, all small, by 93% of their mean size on average. Only one was in a host with a gap, germanium, where r²SCAN has the right sign but over twice the size. No saddle's anisotropy was checked. A migration volume can depend on the supercell's size, mostly in oxides and Ge. In r²SCAN a larger supercell changed 13 of 77 migration volumes by over 10% and 0.5 Å³, with a median of 19% among those. Ten of them were among the 32 in oxides, and two among the five in Ge.", "definitions": "Strain and stress are positive in tension. The conventional cell's a lies along x and its b in the plane of x and y, and tensors are listed as xx, yy, zz, yz, xz and xy. The elastic dipole is minus the formation energy's slope in the strain, with the atoms' chemical potentials fixed. The relaxation volume is that energy's slope in the pressure, where 1 Å³ is 6.24 meV/GPa. It's the crystal's change of volume at a fixed number of sites. An atom's listed neighbours are only its nearest, and may leave out bonds that are over about a tenth longer. A charged defect's values depend on where its electrons go, and have the Fermi level tied to the valence band's top unless they name the conduction band. Where a strain splits either edge, dipoles and slopes take its mean. The barrier is the saddle's energy over the lowest form's, which needn't lie beside it, and leaves out the defect's formation. The migration dipole is the saddle's less the mean over the lowest form's orientations, and a positive migration volume means that pressure raises the barrier. Under biaxial strain the crystal is a film on the named plane with a free face, and under uniaxial stress a bar along the named direction with free sides, both by linear elasticity. Slopes are for the printed orientation under each equivalent plane or direction. The series takes at each sign the one that lowers the energy most, as if the defect could turn, and does so for the form and the saddle separately, so it gives the easiest copy of this hop, which needn't be enough for long-range travel. The barrier's slopes hold only while a strain splits the lowest form's orientations by less than kT.", "notes": ["This charge needn't be the stable one at a given Fermi level.", "The series changes the barrier by more than the margin at which the search met another form. No such rival was strained, so at the larger strains this needn't be the barrier to travel.", "At a biaxial strain of -2% in r²SCAN, the saddle may have changed its form, as an atom moved 0.43 Å.", "At a biaxial strain of +2% in r²SCAN, the saddle may have changed its form, as an atom moved 0.55 Å and its energy is 20 meV lower than the stresses account for."], "host_crystal": {"space_group": "Ia-3", "a_b_c_Å": {"r²SCAN": [10.157, 10.157, 10.157], "HSE06": [10.139, 10.139, 10.139], "PBEsol": [10.161, 10.161, 10.161]}, "volume_per_atom_Å3": {"r²SCAN": 13.1, "HSE06": 13.03, "PBEsol": 13.11}, "bulk_modulus_GPa": {"r²SCAN": 169, "HSE06": 171, "PBEsol": 159}, "elastic_constants_in_r²SCAN_GPa": {"C11": 254, "C12": 127, "C44": 65}, "band_gap_eV": {"r²SCAN": 1.67, "HSE06": 2.64, "PBEsol": 1.04}, "gap_under_pressure_meV_per_GPa": {"r²SCAN": 33.7, "HSE06": 37.1, "PBEsol": 33.1}}, "lowest_form": {"charge": 2, "net_spin_μB": 0, "structure_in_r²SCAN": {"point_group_within_0.1_Å": "3", "in_words": "One Mg lies between the sites, with 6 O at 2.08 to 2.21 Å and 4 In at 2.63 to 2.66 Å. The host's other largest moves are In by 0.46 Å.", "nearest_atoms_Å": ["Mg 0.00 0.00 0.00", "O -2.08 0.07 -0.09", "O 0.07 0.09 2.08", "O 0.09 -2.08 -0.07", "O -0.23 0.09 -2.20", "O 0.09 2.20 0.23", "O 2.20 -0.23 -0.09", "In -1.52 -1.52 1.52", "In 1.42 -1.39 -1.76", "In -1.39 1.76 -1.42", "In 1.76 1.42 1.39"]}, "Bader_charges_and_volumes_in_r²SCAN": "Mg +1.73 e and 4.6 Å³; the perfect host's In +1.96 e and 12.3 Å³; the perfect host's O -1.30 e and 13.6 Å³", "elastic_dipole_eV": {"r²SCAN": [7.9, 7.9, 7.9, -1.4, -1.4, 1.4], "HSE06": [7.7, 7.7, 7.7, -1.5, -1.5, 1.5], "PBEsol": [8.0, 8.0, 8.0, -1.3, -1.3, 1.3]}, "relaxation_volume_Å3": {"r²SCAN": 7.5, "HSE06": 7.2, "PBEsol": 8.0}, "relaxation_volume_with_the_Fermi_level_at_the_conduction_band_Å3": {"r²SCAN": 18.3, "HSE06": 19.1, "PBEsol": 18.6}}, "saddle": {"charge": 2, "net_spin_μB": 0, "structure_in_r²SCAN": {"point_group_within_0.1_Å": "1", "in_words": "One Mg lies between the sites, with 3 O at 1.84 to 1.88 Å and 2 In at 2.64 to 2.65 Å. The host's other largest moves are In by 0.60 Å and In by 0.34 Å.", "nearest_atoms_Å": ["Mg 0.00 0.00 0.00", "O 0.44 1.57 -0.85", "O -1.65 -0.44 -0.77", "O 0.56 -0.90 1.55", "In -1.06 -2.30 0.76", "In 2.39 0.76 0.87"]}, "Bader_charges_and_volumes_in_r²SCAN": "Mg +1.71 e and 5.0 Å³", "elastic_dipole_eV": {"r²SCAN": [12.3, 15.2, 17.0, -3.9, 2.6, 4.8], "HSE06": [11.9, 14.9, 16.8, -4.1, 2.6, 5.0], "PBEsol": [12.0, 14.6, 16.5, -3.8, 2.5, 4.5]}, "relaxation_volume_Å3": {"r²SCAN": 14.0, "HSE06": 13.6, "PBEsol": 14.4}, "relaxation_volume_with_the_Fermi_level_at_the_conduction_band_Å3": {"r²SCAN": 24.8, "HSE06": 25.5, "PBEsol": 25.0}}, "hop": {"largest_moves_between_its_ends": "Mg by (1.3, -1.2, -1.1) Å", "barrier_eV": {"r²SCAN": 1.12, "HSE06": 1.08, "PBEsol": 1.03}, "migration_dipole_eV": {"r²SCAN": [4.3, 7.2, 9.0, -3.9, 2.6, 4.8], "HSE06": [4.2, 7.2, 9.1, -4.1, 2.6, 5.0], "PBEsol": [4.0, 6.6, 8.5, -3.8, 2.5, 4.5]}, "migration_volume_Å3": {"r²SCAN": 6.5, "HSE06": 6.4, "PBEsol": 6.4}, "slopes_of_the_barrier": {"meV_per_%_of_biaxial_strain": {"(0 0 1)": {"r²SCAN": -25, "HSE06": -25, "PBEsol": -21}, "(0 1 0)": {"r²SCAN": -61, "HSE06": -62, "PBEsol": -58}, "(1 0 0)": {"r²SCAN": -119, "HSE06": -122, "PBEsol": -111}}, "meV_per_%_of_strain_under_uniaxial_stress": {"[1 1 0]": {"r²SCAN": -72, "HSE06": -75, "PBEsol": -67}, "[1 -1 0]": {"r²SCAN": 55, "HSE06": 58, "PBEsol": 53}, "[1 0 -1]": {"r²SCAN": 13, "HSE06": 14, "PBEsol": 13}, "[1 0 1]": {"r²SCAN": -55, "HSE06": -56, "PBEsol": -52}, "[0 1 -1]": {"r²SCAN": -92, "HSE06": -96, "PBEsol": -87}, "[0 1 1]": {"r²SCAN": 11, "HSE06": 13, "PBEsol": 13}}}, "classical_rates_with_an_assumed_prefactor_of_1e13_per_s": {"at_400_°C": {"log10_of_hops_per_s": {"r²SCAN": 4.6, "HSE06": 4.9, "PBEsol": 5.3}, "factor_at_1_GPa_of_pressure": {"r²SCAN": 0.5, "HSE06": 0.5, "PBEsol": 0.5}, "range_of_the_methods_in_decades": 0.7}}}, "agreement_of_the_methods": "Each of the defect's volumes and slopes has 3 methods. Of the 14 that aren't close to zero, they agree on every sign, and their range is a median 7% of the largest size.", "series_in_r²SCAN": {"hydrostatic_pressure": {"volume_change_%": [-1.5, 0.0, 1.5], "pressure_GPa": [2.63, 0.0, -2.44], "lowest_form": {"mean_distance_from_Mg_to_its_6_nearest_O_Å": [2.136, 2.147, 2.158]}, "saddle": {"mean_distance_from_Mg_to_its_3_nearest_O_Å": [1.861, 1.866, 1.87]}, "barrier_eV": [1.227, 1.122, 1.021]}, "biaxial_strain_on_(0 0 1)_unless_another_is_named": {"strain_%": [-2.0, -1.0, 0.0, 1.0, 2.0], "stress_GPa": [-5.35, -2.6, 0.0, 2.47, 4.81], "volume_change_per_unit_strain": 1.0, "lowest_form": {"mean_distance_from_Mg_to_its_6_nearest_O_Å": [2.135, 2.14, 2.147, 2.156, 2.166]}, "saddle": {"plane": ["(0 0 1)", "(0 0 1)", null, "(1 0 0)", "(1 0 0)"], "mean_distance_from_Mg_to_its_3_nearest_O_Å": [1.914, 1.877, 1.866, 1.884, 1.955]}, "barrier_eV": [1.123, 1.141, 1.122, 0.992, 0.791]}, "uniaxial_stress_along_[1 1 0]_unless_another_is_named": {"strain_%": [-1.0, 0.0, 1.0], "stress_GPa": [-1.76, 0.0, 1.7], "volume_change_per_unit_strain": 0.34, "lowest_form": {"direction": ["[1 -1 0]", null, "[1 1 0]"], "mean_distance_from_Mg_to_its_6_nearest_O_Å": [2.145, 2.147, 2.149]}, "saddle": {"direction": ["[1 -1 0]", null, "[0 1 -1]"], "mean_distance_from_Mg_to_its_3_nearest_O_Å": [1.869, 1.866, 1.874]}, "barrier_eV": [1.083, 1.122, 1.046]}}, "run_times": ["r²SCAN relaxation and search for lower states of the perfect supercell, in the DFT code (160 atoms): 91 s on 16 vCPUs (AMD EPYC).", "r²SCAN relaxation and search for lower states, in the DFT code (161 atoms): 161 s on 16 vCPUs (AMD EPYC).", "r²SCAN relaxations and searches for lower states under strain of the perfect supercell, in the DFT code, 6 runs (160 atoms): 141 to 267 s each on 16 vCPUs (AMD EPYC).", "r²SCAN relaxations and searches for lower states under strain, in the DFT code (161 atoms): 1,210 s on 16 vCPUs (AMD EPYC).", "r²SCAN saddle search and search for lower states, in the DFT code (161 atoms): 449 s on 16 vCPUs (AMD EPYC).", "r²SCAN saddle searches and searches for lower states under strain, in the DFT code (161 atoms): 2,951 s on 16 vCPUs (Intel Xeon).", "HSE06 relaxation and search for lower states of the perfect supercell, in the DFT code (160 atoms): 33 s on one H200.", "HSE06 relaxation and search for lower states, in the DFT code (161 atoms): 36 s on one H200.", "HSE06 saddle search and search for lower states, in the DFT code (161 atoms): 38 s on one H200.", "PBEsol relaxation and search for lower states of the perfect supercell, in the DFT code (160 atoms): 94 s on 8 vCPUs (AMD EPYC).", "PBEsol relaxation and search for lower states, in the DFT code (161 atoms): 159 s on 8 vCPUs (AMD EPYC).", "PBEsol saddle search and search for lower states, in the DFT code (161 atoms): 152 s on 8 vCPUs (AMD EPYC)."]}